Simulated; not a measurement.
{"formula": "Sr2YCu2CrO8", "space_group": "P4/mmm", "property": "magnetic moments under pressure", "method": {"name": "r²SCAN+U (U = 1 eV on Cr), from cells of slightly less and more volume with the shape and atoms relaxed, at 0 K", "program": "dft", "known_error": "In our tests of r²SCAN on three strongly magnetic metals, the net moment's fall with pressure was within 12% of the measured one in two of them, but three times too small in YFe₂, and in 29 crystals whose d ln m/d ln V was 1 or more, another meta-GGA found no magnetic order in half, and typically differed by a factor of two in the rest."}, "notes": ["The remaining notes are on the crystal's structure and ground state.", "r²SCAN binds monovalent Cu in oxides too weakly against divalent Cu and the metal, by about 0.1 eV for each Cu atom in our test against measurement. So it makes Cu₂O unstable against CuO and Cu, though the real one is stable.", "r²SCAN+U can choose the wrong magnetic order, or give one to a crystal that really has none."], "caution": "Some of these results are doubtful; see the notes after them.", "values": {"log_moment_slope_with_log_volume": 0.65, "hydrostatic_bulk_modulus_GPa": 140}, "structure": {"cell": {"a": 3.826, "c": 11.116}, "sites": [["Sr", "2g", 0, 0, 0.3263], ["Y", "1a", 0, 0, 0], ["Cu", "2h", 0.5, 0.5, 0.1463], ["Cr", "1d", 0.5, 0.5, 0.5], ["O", "2e", 0, 0.5, 0.5], ["O", "2h", 0.5, 0.5, 0.3391], ["O", "4i", 0, 0.5, 0.1289]], "relaxed_in": "r²SCAN+U (U = 1 eV on Cr)", "starting_structure": "a calculated one from the Alexandria database"}, "ground_state": {"method": "r²SCAN+U", "program": "dft", "energy_above_hull_meV_per_atom": 64, "magnetic_order": "antiferromagnetic"}, "notes_on_the_results": {"notes": ["With 2% less and more volume (steps of 0.02 in ln V), and the shape and atoms relaxed, in the same magnetic order, the pressure changes by +2.94 and −2.65 GPa, which is a bulk modulus of 140 GPa. Each 1% of volume changes a by 0.19% and c by 0.61%.", "The integral of the spin density's size, which is 0.20 μB per atom, changes by −1.37% when squeezed and by +1.25% when stretched, so d ln m/d ln V is 0.65.", "Its elastic constants didn't settle whether the structure is mechanically stable, and these results are for it with its symmetry kept.", "The remaining notes are on the crystal's structure and ground state.", "The crystal comes out as a metal with its U, which suits insulators: a U favours moments, and an order of charges or orbitals that would open a gap can be missed."]}, "run_times": {"this_property": ["r²SCAN+U relaxation in a fixed cell, 8 runs (28 atoms, 320 k-points, spin-polarised): from 46 s (1 step) to 28 min (5 steps) on 16 vCPUs, summing to 53 min."]}}